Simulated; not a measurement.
{"formula": "YTa2Fe3", "space_group": "P4/mmm", "property": "electric field gradients and quadrupole couplings", "method": {"name": "r²SCAN", "program": "dft", "known_error": "In our tests on 74 crystals, none a known magnet or with a U, 83 quadrupole couplings lay typically 10% from the measured ones, but small ones can be far off, and in four salts with nearly degenerate d orbitals Fe's Mössbauer splittings were mostly 1.6 to 3 times too large."}, "notes": ["The gradients are for atoms at rest. Vzz is the tensor's principal value of largest size. A coupling is the size of eQVzz/h, for the isotope's tabulated quadrupole moment Q (Stone, IAEA, INDC(NDS)-0833, 2021). A site's number counts its element's sites in the structure's order.", "Spin–orbit coupling is left out, which can move the gradients at and beside Ta. In our tests it moved some heavy elements' by next to nothing, and Bi's in Bi₂Se₃ by over half.", "The gradients are those of the magnetic state, whose order, uneven filling of the orbitals or slight distortion can give a site a gradient or an asymmetry that the structure's symmetry forbids. Where it makes a site's atoms differ, the largest is given. An NQR line leaves out the hyperfine field of that order, which would split it.", "The remaining notes are on the crystal's structure and ground state.", "r²SCAN puts the magnetic metals Cr, Fe and Co too low in energy beside many of their compounds, so one that has been made can seem unstable, most of all where that element is among its competing phases.", "r²SCAN can give a metal moments that are too large, or that the real one lacks, and can choose the wrong order."], "caution": "Some of these results are doubtful; see the notes after them.", "values": {"sites": {"Y": {"Vzz_1e21_V_per_m2": -12.9, "asymmetry": 0.0}, "Ta": {"Vzz_1e21_V_per_m2": 11.4, "asymmetry": 0.0, "Vzz_axis": "along c", "isotope": "181Ta", "quadrupole_coupling_size_MHz": 874, "highest_NQR_line_MHz": 187}, "Fe1": {"Vzz_1e21_V_per_m2": -3.11, "asymmetry": 0.0}, "Fe2": {"Vzz_1e21_V_per_m2": -1.35, "asymmetry": 0.0}}}, "structure": {"cell": {"a": 3.106, "c": 9.802}, "sites": [["Y", "1a", 0, 0, 0], ["Ta", "2g", 0, 0, 0.3425], ["Fe", "1d", 0.5, 0.5, 0.5], ["Fe", "2h", 0.5, 0.5, 0.2091]], "relaxed_in": "r²SCAN", "starting_structure": "a guess, made by putting other elements into a known structure and scaling its cell"}, "ground_state": {"method": "r²SCAN", "program": "dft", "energy_above_hull_meV_per_atom": 140, "magnetic_order": "ferrimagnetic", "kind_of_order_is_decided_in_this_method": false}, "notes_on_the_results": {"notes": ["By Löwdin's projections, Ta's d orbitals hold 4.14 electrons, and dxy + dx²−y² − (dxz + dyz)/2 − dz² is +0.04, with z along the axis of Vzz. These counts move charge from anions to cations, so they compare only between sites with like neighbours, and to about 0.03 electron. A positive imbalance makes Vzz more positive, but uneven p orbitals, which aren't counted, often outweigh it.", "At Y, Fe1 and Fe2, a coarser mesh of k-points may change the gradient by up to a quarter, or by 0.04 × 10²¹ V/m² where it is small.", "The remaining notes are on the crystal's structure and ground state.", "The magnetic order is undecided, since the lowest states are too close to rank with confidence."]}, "run_times": {"this_property": ["r²SCAN single point with electric field gradients, 2 runs (6 atoms, spin-polarised): 35 s (1,936 k-points) and 63 s (4,056 k-points) on 16 vCPUs (AMD EPYC).", "r²SCAN single point (6 atoms, 1,024 k-points, spin-polarised): 75 s on 4 vCPUs (AMD EPYC).", "Together these used 31 vCPU-minutes."]}}